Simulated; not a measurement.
{"formula": "Ni2CoS4", "space_group": "Fd-3m", "property": "phonon-limited electrical resistivity", "method": {"name": "An attempt at harmonic phonons and their coupling to each spin's electrons by linear response in PBEsol, without spin–orbit coupling", "program": "dft", "known_error": "It leaves out magnons and disorder of the spins, and in our tests it gave 0.24 to 0.79 times the measured resistivities of seven magnets that are ordered at 300 K, and Fe's current a polarisation of 21%, against 77% measured in a film (arXiv:2412.20531)."}, "notes": ["It's in PBEsol since we don't run r²SCAN's linear response on magnets.", "The remaining notes are on the crystal's structure and ground state.", "A real form can lie above another if it is made at high pressure or temperature. DFT can also misrank two forms, as r²SCAN puts rutile above anatase, and hcp Co above bcc.", "Without a U, r²SCAN can turn an insulating sulfide or selenide with moments into a metal, as r²SCAN did GaV₄S₈ in our tests, though most such metals had no gap in HSE06 either.", "r²SCAN can give a metal moments that are too large, or that the real one lacks, and can choose the wrong order."], "caution": "The crystal's structure or ground state is in some doubt; see the notes after the results.", "values": {"resistivity_300K_microohm_cm": null}, "structure": {"origin_choice": 2, "cell": {"a": 9.505}, "sites": [["Ni", "16c", 0, 0, 0], ["Co", "8b", 0.375, 0.375, 0.375], ["S", "32e", 0.242, 0.242, 0.242]], "relaxed_in": "r²SCAN", "starting_structure": "a calculated one from the Materials Project"}, "ground_state": {"method": "r²SCAN", "program": "dft", "energy_above_hull_meV_per_atom": 38, "magnetic_order": "ferrimagnetic"}, "notes_on_the_results": {"notes": ["No value is given. PBEsol loses its moments, so the response would be of another state than the ground state's. Either state may be the real one.", "The remaining notes are on the crystal's structure and ground state.", "The crystal lies 38 meV per atom above another structure of this formula, one from the Materials Project in space group Imma."]}, "run_times": {"this_property": ["PBEsol single point, 3 runs (14 atoms): from 8 s (432 k-points) to 12 s (432 k-points, spin-polarised) on 4 vCPUs (AMD EPYC), summing to 29 s.", "PBEsol relaxation (14 atoms, 6×6×6 k-mesh, spin-polarised, 7 steps): 9 s on 16 vCPUs (AMD EPYC).", "Together these used 4.3 vCPU-minutes."]}}